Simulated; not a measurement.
{"formula": "MnRu", "space_group": "Pm-3m", "property": "magnetic ground state among collinear orders", "method": {"name": "r²SCAN", "program": "dft", "known_error": "On metals of V to Ni other than oxides and halides in our tests, it told rightly whether a magnet has a net moment or is an antiferromagnet in 82 of 96, made strong magnets' net moments 14% too large on average, and gave moments to 13 of 22 that have no magnetic order. Its competing phases and elements may have used any of our builds. Put on one zero, their energies agreed within 0.13 meV per atom in nine of ten, but about one magnetic run in fifty ended in another state."}, "notes": ["The moments are spins alone, and a site's is that within a sphere whose radius is about 0.4 of its atom's shortest bond.", "The polarisation is averaged over about 0.1 eV.", "Moments that are too large can reverse the polarisation's sign, as they do in iron.", "In our tests r²SCAN made most magnetic metals' net moments too large, a few by over half. A weak moment can be several times too large, and even a large one may not be real.", "r²SCAN's large moments on Mn made several metals' volumes over 5% too large in our tests."], "caution": "Some of these results are doubtful; see the notes after them.", "values": {"magnetic_order": "ferromagnetic", "kind_of_order_is_decided_in_this_method": true, "net_moment_μB_per_formula_unit": 3.15, "magnetisation_T": 1.37, "site_moments_μB": {"Mn": 3.41, "Ru": -0.26}, "spin_polarisation_at_fermi_level_percent": 62, "list_of_orders": [{"order": "parallel spins", "energy_meV_per_magnetic_atom": 0}, {"order": "spins opposed in 2/3 of the Mn–Mn pairs at 2.99 Å", "energy_meV_per_magnetic_atom": 44}, {"order": "spins opposed in 1/6 of the Mn–Mn pairs at 2.99 Å", "energy_meV_per_magnetic_atom": 90}, {"order": "spins opposed in half of the Mn–Mn pairs at 2.99 Å", "energy_meV_per_magnetic_atom": 113}, {"order": "spins opposed in all of the Mn–Mn pairs at 2.99 Å", "energy_meV_per_magnetic_atom": 288}]}, "structure": {"cell": {"a": 2.994}, "sites": [["Mn", "1a", 0, 0, 0], ["Ru", "1b", 0.5, 0.5, 0.5]], "relaxed_in": "r²SCAN", "starting_structure": "a calculated one from the Open Quantum Materials Database"}, "ground_state": {"method": "r²SCAN", "program": "dft", "energy_above_hull_meV_per_atom": 0}, "notes_on_the_results": {"notes": ["By their coarse meshes of k-points, the list's energies can be several meV off.", "The opposed moments on Ru are too small to count in the order's name, and over 0.5 μB they would make it ferrimagnetic.", "This is the lowest state found from six collinear starts. The list's distances and energies, per Mn, are from rougher runs with fewer k-points, on the structure relaxed from parallel spins. With the two compared states relaxed and with the full k-points, the best other state lies 28 meV per Mn higher. The list leaves out further states, from +262 up.", "The best other state, which lay at +44 meV per Mn in the rougher runs, has relaxed into a structure that differs from the ground state's by a strain of up to 3.8%. A start with parallel spins that is relaxed from there reaches no clearly lower form."]}}